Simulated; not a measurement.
{"formula": "Ta6FeAl", "space_group": "Pm-3", "property": "relaxed structure and formation energy", "method": {"name": "r²SCAN", "program": "dft", "known_error": "On magnetic metals in our tests, it missed measured formation enthalpies by 0.08 eV per atom and volumes by 2% on average. Its competing phases and elements may have used any of our builds. Put on one zero, their energies agreed within 0.13 meV per atom in nine of ten, but about one magnetic run in fifty ended in another state."}, "notes": ["A learned potential took the relaxation's first steps, and DFT finished it. No distortion of lower symmetry was looked for, except any that an order of spins or orbitals brings, so the crystal may be unstable against one.", "The values with spin–orbit coupling rest on a further run, with no atom moved and the spins started along c. All the others leave it out.", "The hull is built from a list of measured and predicted phases of these elements, in the same method. Most of those were relaxed by a learned potential and then loosely by DFT, which in a few left the potential's cell as it was.", "In our tests the cohesive energies of 22 transition metals missed by 0.4 eV per atom on average, and a compound carries its elements' errors in proportion.", "The states at the Fermi level are averaged over about 0.1 eV.", "The formation energy is relative to bcc Ta, ferromagnetic bcc Fe and fcc Al.", "Our list of phases has no other structure of this formula, so none was compared.", "r²SCAN puts the magnetic metals Cr, Fe and Co too low in energy beside many of their compounds, so one that has been made can seem unstable, most of all where that element is among its competing phases. In our tests, the formation energies of CoSb, Co₂P, Zr₂Co, HfCo₂, FeGe, FeSi and Cr₃Si lay about 0.1 to 0.2 eV per atom above measured ones, but those of Pt's alloys with Cr or Fe (CrPt₃, FePt, FePt₃ and Fe₃Pt) lay about as far below.", "r²SCAN can give a metal moments that are too large, or that the real one lacks, and can choose the wrong order."], "values": {"formation_energy_eV_per_atom": -0.078, "energy_above_hull_meV_per_atom": 66, "cohesive_energy_eV_per_atom": 7.08, "band_gap_eV": 0.0, "states_at_fermi_level_per_eV_per_atom": 0.72, "unenhanced_sommerfeld_coefficient_mJ_per_K2_per_mol_of_atoms": 1.69, "density_g_per_cm3": 14.37, "volume_Å3_per_atom": 16.87, "magnetic_order": "antiferromagnetic", "kind_of_order_is_decided_in_this_method": true, "net_moment_μB_per_formula_unit": 0.0, "formation_energy_with_spin_orbit_eV_per_atom": -0.079, "band_gap_with_spin_orbit_eV": 0.0, "states_at_fermi_level_with_spin_orbit_per_eV_per_atom": 0.74, "dimensions_of_bonding": 3, "is_polar": false, "nearest_neighbours_Å": {"Ta–Ta": 2.53, "Ta–Fe": 2.86, "Ta–Al": 2.88}, "neighbours": {"Ta": "10 Ta (1 at 2.53, 1 at 2.60 and 8 at 3.14 Å), 2 Fe at 2.86 Å and 2 Al at 2.88 Å", "Fe": "12 Ta at 2.86 Å [icosahedron]", "Al": "12 Ta at 2.88 Å [icosahedron]"}, "lowest_mixture_of_other_formulas": [{"formula": "Ta7Al", "space_group": "F4_132", "share_of_atoms": 0.745, "formation_energy_eV_per_atom": -0.124, "structure_is_from": "our own calculations"}, {"formula": "Ta2Fe3Al", "space_group": "P6_3/mmc", "share_of_atoms": 0.191, "formation_energy_eV_per_atom": -0.24, "structure_is_from": "our own calculations"}, {"formula": "Ta7Fe6", "space_group": "R-3m", "share_of_atoms": 0.064, "formation_energy_eV_per_atom": -0.089, "structure_is_from": "the Materials Project"}], "energy_above_that_mixture_meV_per_atom": 66}, "structure": {"cell": {"a": 5.13}, "sites": [["Ta", "6f", 0.2463, 0, 0.5], ["Fe", "1a", 0, 0, 0], ["Al", "1b", 0.5, 0.5, 0.5]], "relaxed_in": "r²SCAN", "before_relaxation": {"source": "a guess, made by putting other elements into a known structure and scaling its cell", "space_group": "Pm-3", "cell": {"a": 5.126}, "sites": [["Ta", "6f", 0.2449, 0, 0.5], ["Fe", "1a", 0, 0, 0], ["Al", "1b", 0.5, 0.5, 0.5]]}}, "run_times": {"relaxation_and_ground_state": ["The learned potential PET-OMat, first guess at the structure, which DFT may not use (8 atoms): 10 s on 4 vCPUs (AMD EPYC).", "r²SCAN single point, 6 runs: from 7 s (8 atoms, 432 k-points, light settings) to 18 s (8 atoms, 686 k-points, spin-polarised) on 4 vCPUs (AMD EPYC), summing to 75 s.", "r²SCAN single point, 5 runs (16 atoms, spin-polarised): from 9 s (6×6×6 k-mesh, light settings) to 19 s (216 k-points, light settings) on 16 vCPUs (AMD EPYC), summing to 67 s.", "r²SCAN relaxation, 2 runs (spin-polarised): 7 s (8 atoms, 250 k-points, 5 steps) and 10 s (16 atoms, 5×5×5 k-mesh, 4 steps) on 16 vCPUs (AMD EPYC).", "r²SCAN single point with band energies (16 atoms, 7×7×7 k-mesh, bands at 54 k-points, spin-polarised): 19 s on 16 vCPUs (AMD EPYC).", "r²SCAN single point with density of states (16 atoms, 4×4×4 k-mesh, 8×8×8 k-mesh for the density of states, spin-polarised): 15 s on 16 vCPUs (AMD EPYC).", "r²SCAN+SOC single point with density of states (16 atoms, 4×4×4 k-mesh, 8×8×8 k-mesh for the density of states): 61 s on 16 vCPUs (AMD EPYC).", "Together these used 53 vCPU-minutes."]}}